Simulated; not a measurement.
{"formula": "Sr2SnSe5", "space_group": "P2_12_12", "property": "the gap, split-off energies, and Rashba and valley splittings of an insulator", "method": {"name": "a study of the band edges with spin–orbit coupling, starting from the crystal as relaxed in r²SCAN+rVV10", "program": "dft", "settings": {"functional": "r2SCAN"}, "run_in": "r²SCAN with spin–orbit coupling", "as_run": ["The DFT code calculated the crystal again in r²SCAN with spin–orbit coupling, self-consistently and with no atom moved."], "in_general": "The DFT code finds the band edges self-consistently with spin–orbit coupling, on the ground state's structure. A Rashba or other linear coefficient is half the slope at which the spins' branches part, from where time reversal joins them. In r²SCAN, split-off energies lie typically 5% under the measurements in Carrier and Wei (arXiv:cond-mat/0403409). One giant Rashba splitting matches Sakano's photoemission (arXiv:1205.3005). The gaps are too narrow. The DFT code gives the levels and spins. Our own scripts take their differences and slopes, and take the crystal field out of a split-off energy by Hopfield's model."}, "notes": ["The DFT code calculated the crystal again in r²SCAN with spin–orbit coupling, self-consistently and with no atom moved."], "structure": {"cell": {"a": 12.113, "b": 16.569, "c": 8.609}, "sites": [["Sr", "4c", 0.1154, 0.1786, 0.2555], ["Sr", "4c", 0.1185, 0.1793, 0.758], ["Sr", "4c", 0.2461, 0.4305, 0.2426], ["Sr", "4c", 0.2484, 0.4292, 0.74], ["Sn", "4c", 0.0529, 0.6051, 0.5068], ["Sn", "4c", 0.09, 0.672, 0.9859], ["Se", "2a", 0, 0, 0.3462], ["Se", "2a", 0, 0, 0.8393], ["Se", "2b", 0, 0.5, 0.2789], ["Se", "2b", 0, 0.5, 0.727], ["Se", "4c", 0.0574, 0.8904, 0.5117], ["Se", "4c", 0.061, 0.8917, 0.0104], ["Se", "4c", 0.1208, 0.3255, 0.9954], ["Se", "4c", 0.1314, 0.3186, 0.4949], ["Se", "4c", 0.1267, 0.736, 0.7183], ["Se", "4c", 0.1317, 0.7488, 0.2328], ["Se", "4c", 0.2418, 0.0726, 0.5133], ["Se", "4c", 0.2462, 0.5697, 0.9875]], "relaxed_in": "r²SCAN+rVV10", "starting_structure": "a measured one from the Crystallography Open Database"}, "values": {"band_gap_with_spin–orbit_coupling_in_r²SCAN_in_eV": 1.28, "split-off_energy_of_the_valence_edge_in_r²SCAN_in_eV": null, "spin_splitting_at_the_valence_edge_in_r²SCAN_in_meV": 10, "linear_coefficient_of_the_valence_edge's_spin_splitting_in_r²SCAN_in_eV_Å": 0.15, "share_of_Rashba's_pattern_in_the_valence_edge's_spins_in_r²SCAN_in_%": 0, "share_of_the_valence_edge's_spins_on_one_axis_in_r²SCAN_in_%": 85, "overall_share_of_the_valence_edge's_spins_on_one_axis_in_r²SCAN_in_%": 67, "split-off_energy_of_the_conduction_edge_in_r²SCAN_in_eV": null, "spin_splitting_at_the_conduction_edge_in_r²SCAN_in_meV": 0, "linear_coefficient_of_the_conduction_edge's_spin_splitting_in_r²SCAN_in_eV_Å": 0.1, "share_of_Rashba's_pattern_in_the_conduction_edge's_spins_in_r²SCAN_in_%": 0, "share_of_the_conduction_edge's_spins_on_one_axis_in_r²SCAN_in_%": 77, "overall_share_of_the_conduction_edge's_spins_on_one_axis_in_r²SCAN_in_%": 77, "valley_splitting_of_the_valence_edge_in_r²SCAN_in_meV": 0}, "notes_on_the_results": {"notes": ["Band gap with the coupling: 1.28 eV, indirect, from a point near k = (0.04, 0, 0.46) to Γ, against 1.31 eV without it. At the conduction edge's k-point the direct gap is only 83 meV wider. Here k is in the reciprocal axes of the conventional cell.", "Without the coupling, neither edge is a threefold level that lies clear of the other bands, so no split-off energy is given.", "Spins at the valence edge: the band's two branches lie 9.6 meV apart. The edge lies 0.037 Å⁻¹ from the zone-boundary point k = (0, 0, 0.5), where time reversal makes them meet, and 1.4 meV higher than the band there. Near that point they part by 2αk, with a linear coefficient α of 0.15 eV Å along [0 0 1], 0.09 along [1 0 0], and next to nothing at right angles to both. The spins point towards the point or away from it, in a radial pattern, one way where k lies along [0 0 1] and the other way where it lies across that. Their component along any one axis makes up at most 85% of their squared length, with each direction of k weighted by its splitting squared. But the spin–orbit field that splits the branches keeps less to one axis than the spins do, since they follow it more fully along some axes than along others. The field's share, which is the largest α² over the sum of α² along α's three principal axes, is 67%, and counts as the overall share. Rashba's pattern makes up 0% of the spins' squared length, with the same weights.", "Spins at the conduction edge: the band's two branches lie within 1 meV of each other. Near Γ they part by 2αk, with a linear coefficient α of 0.10 eV Å along [0 1 0], under 0.05 along [1 0 0], and next to nothing at right angles to both. The spins point towards the point or away from it, in a radial pattern, one way where k lies along [0 1 0] and the other way where it lies across that. Their component along any one axis makes up at most 77% of their squared length, with each direction of k weighted by its splitting squared. Rashba's pattern makes up 0% of the spins' squared length, with the same weights."]}, "run_times": {"this_calculation": ["r²SCAN single point, 2 runs (64 atoms): 48 s (8 k-points) and 84 s (45 k-points) on 16 vCPUs.", "r²SCAN single point with band energies, 2 runs (64 atoms, 8 k-points): 2.9 min (bands at 15 k-points) and 3.3 min (bands at 34 k-points) on 16 vCPUs.", "r²SCAN+SOC single point with band energies (64 atoms, 8 k-points, with a search for the band edges over many further k-points): 29 min on 16 vCPUs (AMD EPYC).", "Together these used 9.9 vCPU-hours."]}}